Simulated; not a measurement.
{"formula": "Li2BaBe4O6", "space_group": "P4/ncc", "property": "lattice thermal conductivity", "of": {"temperature_K": 600}, "method": {"name": "the phonons' Boltzmann equation with three-phonon, four-phonon and isotope scattering, and wave-like tunnelling between branches, on forces from r²SCAN", "program": "The DFT code, phono3py 4.13 and FourPhonon 1.3, with our own scripts for the force constants", "known_error": "In our test of r²SCAN near 300 K on 7 crystals with such strongly damped phonons, it was typically a factor of 1.4 from the measured value, and mostly too low."}, "notes": ["The crystal is taken as perfectly ordered, and any mixing of its elements on one kind of site, as in a solid solution, would usually lower the conductivity, and greatly if their masses differ widely.", "The conductivity is a mean over directions, for the perfect lattice as it is at 0 K, whether or not that survives to this temperature.", "The force constants were fitted to the forces in 28 randomly displaced supercells, with Born charges found by perturbation theory with r²SCAN.", "The strongest bonds set the cubic forces' share, which says little of a loosely held atom.", "The carriers' medians are weighted by the heat that each mode carries, and that of the free path needn't be the product of the other two. These medians follow whichever modes still carry the heat, so more scattering can raise them.", "Branches are counted from the lowest at each wavevector.", "The phonons' mesh has 75 wavevectors, and a listed mode's share of the heat is that of all its equivalent wavevectors together. The modes nearest Γ also stand for the longer waves that the mesh misses, so their shares, and those of the lowest frequencies, depend on the mesh.", "Tunnelling between branches is in the conductivity, and is left out of the shares of the heat and of the medians.", "Wavevectors q are in the reciprocal axes of the conventional cell.", "The remaining notes are on the crystal's structure and ground state.", "The gap in r²SCAN is typically 20 to 30% too narrow, by our tests."], "caution": "Some of these results are doubtful; see the notes after them.", "structure": {"origin_choice": 2, "cell": {"a": 7.265, "c": 8.869}, "sites": [["Li", "8f", 0.1351, 0.8649, 0.25], ["Ba", "4c", 0.25, 0.25, 0.1739], ["Be", "16g", 0.0336, 0.6205, 0.0773], ["O", "8f", 0.5972, 0.4028, 0.25], ["O", "16g", 0.0057, 0.6595, 0.546]], "relaxed_in": "r²SCAN", "starting_structure": "a calculated one from the Open Quantum Materials Database"}, "values": {"conductivity_W_per_m_K": 3.0, "conductivity_by_axis_W_per_m_K": {"a": 3.1, "b": 3.1, "c": 2.9}, "isotopically_pure_conductivity_W_per_m_K": 3.0, "conductivity_in_100_nm_grains_W_per_m_K": 2.8, "conductivity_by_axis_within_one_100_nm_grain_W_per_m_K": {"a": 2.8, "b": 2.8, "c": 2.8}, "frequency_below_which_heat_is_carried_in_100_nm_grains_cm-1": {"50%": 86, "90%": 494}, "percent_of_heat_by_the_lowest_three_branches_in_100_nm_grains": 51, "lattice_thermal_diffusivity_mm2_per_s": 0.75, "isochoric_heat_capacity_MJ_per_m3_K": 4.02, "heat_carriers": {"median_free_path_nm": 8.8, "median_speed_km_per_s": 2.9, "median_lifetime_ps": 3.0, "percent_of_heat_capacity_that_carries_half_the_heat": 0.55}, "frequency_below_which_heat_is_carried_cm-1": {"50%": 73, "90%": 441}, "percent_of_heat_by_frequency_cm-1": {"0 to 100": 60, "100 to 200": 8, "200 to 300": 15, "300 to 400": 5, "400 to 500": 4, "500 to 600": 3, "600 to 700": 2, "over 700": 4}, "percent_of_heat_by_branch": {"1": 23, "2": 20, "3": 15, "4": 1, "5": 0, "6": 0, "7 to 156": 41}, "modes_that_carry_the_most_heat": [{"branch": 3, "at": "q = (1/5, 0, 0)", "equivalent_wavevectors": 4, "frequency_cm-1": 72, "speed_km_per_s": 6.6, "lifetime_ps": 5.5, "percent_of_heat": 10.7}, {"branch": 1, "at": "q = (1/5, 0, 0)", "equivalent_wavevectors": 4, "frequency_cm-1": 33, "speed_km_per_s": 3.4, "lifetime_ps": 19, "percent_of_heat": 9.7}, {"branch": 2, "at": "q = (1/5, 0, 0)", "equivalent_wavevectors": 4, "frequency_cm-1": 42, "speed_km_per_s": 4.1, "lifetime_ps": 8.5, "percent_of_heat": 6.6}, {"branch": 2, "at": "q = (1/5, 0, 1/3)", "equivalent_wavevectors": 8, "frequency_cm-1": 64, "speed_km_per_s": 2.8, "lifetime_ps": 5.4, "percent_of_heat": 4.5}, {"branch": 1, "at": "q = (1/5, 0, 1/3)", "equivalent_wavevectors": 8, "frequency_cm-1": 60, "speed_km_per_s": 2.9, "lifetime_ps": 4.5, "percent_of_heat": 4.0}, {"branch": 2, "at": "q = (1/5, 1/5, 0)", "equivalent_wavevectors": 4, "frequency_cm-1": 62, "speed_km_per_s": 3.7, "lifetime_ps": 5.6, "percent_of_heat": 3.1}, {"branch": 3, "at": "q = (1/5, 1/5, 0)", "equivalent_wavevectors": 4, "frequency_cm-1": 86, "speed_km_per_s": 4.7, "lifetime_ps": 3.2, "percent_of_heat": 3.0}, {"branch": 1, "at": "q = (1/5, 1/5, 0)", "equivalent_wavevectors": 4, "frequency_cm-1": 56, "speed_km_per_s": 3.4, "lifetime_ps": 5.4, "percent_of_heat": 2.6}], "heat_capacity_weighted_anharmonic_linewidth_percent_of_frequency": 5.1, "cubic_forces_at_classical_thermal_displacements_percent_of_harmonic": 19, "four_phonon_percent_of_heat_carrying_phonons_scattering": 13, "tunnelling_percent_of_conductivity": 47}, "ground_state": {"method": "r²SCAN", "program": "dft", "energy_above_hull_meV_per_atom": 0, "magnetic_order": "none"}, "notes_on_the_results": {"notes": ["The conductivity would be 8% higher without four-phonon scattering, and unchanged in the relaxation-time approximation.", "Our own correction for the longest sound waves, which phono3py's mesh samples poorly, gives 9% of the conductivity.", "The grains' walls are taken to scatter every phonon. The conductivity in grains includes 1.4 W/(m K) of tunnelling, which was calculated again with the walls' scattering added to the modes' widths. The values by axis within one grain include tunnelling.", "Tunnelling isn't calculated again for the mean values without four-phonon scattering and with one isotope of each element, but is held at 1.4 W/(m K).", "By the fitted force constants, the lowest optical mode at Γ is 84 cm⁻¹, moving the atoms mostly perpendicular to c, with 78% of its kinetic energy on Ba and 12% on O; and the lowest mode of the waves that double the cell, at X, is 69 cm⁻¹, moving the atoms mostly perpendicular to c, with 72% of its kinetic energy on Ba and 17% on O. A mode can be low because its atoms are heavy, so these shares needn't show which atom is held most loosely.", "At 600 K its phonons are strongly damped. Heat then also shifts their frequencies, which is left out, and can change the value by a third or more.", "A separate calculation of its harmonic spectrum, by frozen waves, found no imaginary mode at its own wavevectors."]}, "run_times": {"this_property": ["Drawing of randomly displaced supercells: 4 s on 4 vCPUs (AMD EPYC).", "r²SCAN single point, 32 runs: from 14 s (156 atoms, 4 k-points) to 59 s (260 atoms, 4 k-points) on 16 vCPUs, summing to 16 min.", "r²SCAN DFPT permittivity and Born charges with their ground state (52 atoms, 36 k-points, further k-points of its own for the field's response): 23 s on 16 vCPUs (Intel Xeon).", "phono3py and FourPhonon, phonon Boltzmann transport with three-phonon scattering and randomly sampled four-phonon processes, after a fit of force constants to given forces (52 atoms, 75 three-phonon q-points): 3.8 min on 16 vCPUs (AMD EPYC).", "Together these used 5.4 vCPU-hours."]}}